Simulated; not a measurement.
{"what": "The passage of one Mn atom through monolayer 1T-PtSe₂ with two Se vacancies, one in each face and as close as they can be.", "series": ["Metals through monolayer 1T-PtSe₂ with two Se vacancies, one in each face and as close as they can be (the metal changes)", "Mn through openings in monolayer 1T-PtSe₂ (the opening changes)", "Mn through sheets with two chalcogen vacancies, one in each face and as close as they can be (the sheet changes)"], "method": "Plane-wave PAW DFT in our DFT code, with a smooth cutoff about 570 eV, Gaussian smearing of 0.01 eV, a dipole correction and a search for lower electronic states at each minimum and top. Structures, and every value that names no other method, are from r²SCAN+rVV10 on Γ alone, at its own lattice constant. The values of HSE06+rVV10, rev-vdW-DF2, RPBE are single points at those structures, and not their own minima or saddles. HSE06's rVV10 has our DFT code's own fitted damping. RPBE has no dispersion. Each value under energies includes the change that r²SCAN+rVV10 gave on a Γ-centred 3×3 k-mesh. The periodic cell is neutral, with one guest, and the sheet free-standing, with no substrate, metal film or field. Energies are static, with no zero-point or thermal terms, and with collinear spin and no spin–orbit coupling.", "search": "The learned potential PET-MAD-S 1.6 proposed the structures: it dropped the atom on up to ten spots of each face (or of one, where they're alike) and put it at 16 random places in the sheet, all within 3.4 Å of the defect's middle, and relaxed 13 ways through, of which 2 had their minima relaxed in DFT. The minima and tops given here were then relaxed in r²SCAN+rVV10, with every atom free and the cell fixed, the tops by a climbing elastic band. The atom was also dropped into the widest channel, and straight over the potential's best landing, in r²SCAN+rVV10 itself. The path is the lowest over all those hops, which may be joined through copies by symmetry. Hops that looked far lower than the highest weren't climbed. No path was tried on which the atom stays behind in place of one of the sheet's, so a lower route may exist.", "lab_check": "The barriers are unchecked, as we found no measured one for a metal's passage through a known opening. Against related measurements, mostly on supported sheets or bulk crystals, r²SCAN+rVV10 missed two of our marks. Taking a top under the free atom's energy plus 0.3 eV as passable, it gave 4 of 5 reported outcomes (3 of them inferred with DFT's help), but not the only one that was blocked, Au at bilayer silica. For K on graphene it gave a binding 46% (0.46 eV) stronger, and a height just over 7% lower, than those on graphite, against marks of 25% and 7%. It met our marks on 6 bond lengths in graphene's holes (1.2% off on average; 4 are EXAFS fits of N-doped carbon powders) and on adatoms' sites and magnetism (5 of 6 right, but not Co's site).", "known_errors": "The search can miss a lower path or minimum. A second one, with other random starts and twice the effort, moved 5 of 58 random cases' barriers by over 0.1 eV: one down by 0.4 eV (53%), and four up by 8 to 14%. Another learned potential led DFT to a barrier over 0.1 eV lower in 2 of 27 (by 4 to 5%), and to such a deeper minimum in 1 of 28 (by 7% of its binding). Cells about twice as large moved 10 barriers by 0.05 eV on average (1.5% of their mean, but 45% of the smallest), and their binding energies by up to 7%, though the cases that depend most on the k-mesh weren't among them. In 4 cases VASP, on the same structures, differed by up to 0.02 eV in the barrier (at most 8%) and up to 0.13 eV in the binding energy (29% of that one).", "definitions": "A minimum counts if the guest has pulled none of the sheet's atoms from its place and lies within 4.2 Å of the defect's axis, or else only where no other was found. A landing is the lowest such one that an atom dropped from that side relaxed into, which can lie within the sheet, or at which the proposed paths stopped at over 1.8 Å from the middle on that side, if the way from there has the same top. A barrier is the path's top over that landing, so it leaves out the energy to get away again afterwards. The binding energy is the free atom's and the empty sheet's, less that of the deepest minimum that counts, which needn't lie on the path. A height is over the sheet's middle plane, as that lies about the atom. The solid metal is Mn started in its antiferromagnetic γ form, which in r²SCAN+rVV10 slides to bcc.", "empty_sheet": {"cell": "Pt16Se30", "unstrained_lattice_constant_A": 3.684, "faces_are_alike": true, "widest_straight_channel_radius_to_the_nuclei_A": 2.01, "cell_moment_muB": {"r²SCAN+rVV10": 0.0, "HSE06+rVV10": 0.0, "rev-vdW-DF2": 0.0, "RPBE": 0.0}, "highest_filled_and_lowest_empty_level_from_the_upper_vacuum_eV": {"r²SCAN+rVV10": [-5.62, -4.86], "HSE06+rVV10": [-5.77, -4.76]}, "about": "This is the lowest form that was found from starts near the plain cut. One whose atoms have hopped to other sites could be lower.", "largest_move_as_the_opening_relaxed_A": 0.13}, "free_atom_moment_muB": {"r²SCAN+rVV10": 5.0, "HSE06+rVV10": 5.0, "rev-vdW-DF2": 5.0, "RPBE": 5.0}, "outcome": "In r²SCAN+rVV10 the opening holds the atom 2.3 eV more tightly than the perfect sheet does, so getting away costs more than passing.", "energies": {"barrier_from_above_eV": {"r²SCAN+rVV10": 0.78, "HSE06+rVV10": 0.87, "rev-vdW-DF2": 0.65, "RPBE": 0.51}, "binding_energy_eV": {"r²SCAN+rVV10": 4.34, "HSE06+rVV10": 3.96, "rev-vdW-DF2": 4.03, "RPBE": 3.36}, "top_over_the_free_atom_eV": {"r²SCAN+rVV10": -3.56, "HSE06+rVV10": -3.09, "rev-vdW-DF2": -3.39, "RPBE": -2.85}, "deepest_minimum_over_the_solid_metal_eV": {"r²SCAN+rVV10": -0.89}, "top_over_the_solid_metal_eV": {"r²SCAN+rVV10": -0.11}, "deepest_minimum_over_an_adatom_on_the_perfect_sheet_eV": {"r²SCAN+rVV10": -2.28, "HSE06+rVV10": -2.21, "rev-vdW-DF2": -2.12, "RPBE": -1.94}, "top_over_an_adatom_on_the_perfect_sheet_eV": {"r²SCAN+rVV10": -1.5, "HSE06+rVV10": -1.33, "rev-vdW-DF2": -1.47, "RPBE": -1.43}}, "agreement": {"barrier_from_above": "The 4 functionals span 0.36 eV (46% of r²SCAN+rVV10's value), and agree on the sign.", "binding_energy": "The 4 functionals span 0.98 eV (23% of r²SCAN+rVV10's value), and agree on the sign.", "top_over_the_free_atom": "The 4 functionals span 0.71 eV (20% of r²SCAN+rVV10's value), and agree on the sign."}, "rates": {"about": "log₁₀ of the passages a second of an atom at the upper landing, by Arrhenius's law with an assumed, and not calculated, attempt frequency of 10¹³ per second. It leaves out getting away on the far side, and the atom's leaving by easier ways.", "at_100_C": {"r²SCAN+rVV10": 2.5, "HSE06+rVV10": 1.2, "rev-vdW-DF2": 4.2, "RPBE": 6.1, "spread_in_decades": 4.9}, "at_400_C": {"r²SCAN+rVV10": 7.2, "HSE06+rVV10": 6.5, "rev-vdW-DF2": 8.1, "RPBE": 9.2, "spread_in_decades": 2.7}}, "landing_from_above": {"height_A": 1.27, "nearest_neighbours_A": {"Pt": [2.46, 2.46, 2.46]}, "guest_hirshfeld_moment_muB": 4.1, "guest_bader_charge_e": 0.93, "largest_move_of_a_sheet_atom_A": 0.17, "cell_moment_muB": {"r²SCAN+rVV10": 3.0, "HSE06+rVV10": 3.0, "rev-vdW-DF2": 3.0, "RPBE": 3.0}, "highest_filled_and_lowest_empty_level_from_the_upper_vacuum_eV": {"r²SCAN+rVV10": [-5.45, -4.67], "HSE06+rVV10": [-5.63, -4.57]}}, "top_of_the_path": {"height_A": 0.23, "nearest_neighbours_A": {"Se": [2.39, 2.4], "Pt": [2.48, 2.52]}, "guest_hirshfeld_moment_muB": 3.95, "guest_bader_charge_e": 1.11, "sheet_bonds_opened": ["Pt–Se from 2.51 to 4.39 Å", "Pt–Se from 2.54 to 3.94 Å"], "sheet_bonds_made": ["Pt–Pt from 3.42 to 2.74 Å", "Pt–Pt from 3.58 to 2.84 Å"], "largest_move_of_a_sheet_atom_A": 1.13, "cell_moment_muB": {"r²SCAN+rVV10": 3.0, "HSE06+rVV10": 3.0, "rev-vdW-DF2": 3.0, "RPBE": 3.0}, "highest_filled_and_lowest_empty_level_from_the_upper_vacuum_eV": {"r²SCAN+rVV10": [-5.53, -5.24], "HSE06+rVV10": [-5.79, -5.2]}, "energy_of_bending_the_sheet_alone_eV": 2.34}, "lower_minimum_with_an_atom_of_the_sheet_out_of_its_place": {"under_the_deepest_that_counts_eV": 0.15, "height_A": 0.18, "from_the_axis_A": 2.02, "nearest_neighbours_A": {"Pt": [2.41], "Se": [2.46, 2.48, 2.5, 2.52]}, "sheet_bonds_opened": ["Pt–Se from 2.51 to 4.89 Å", "Pt–Se from 2.51 to 3.58 Å", "Pt–Se from 2.47 to 3.38 Å", "Pt–Se from 2.47 to 3.36 Å"], "sheet_bonds_made": ["Pt–Pt from 3.42 to 2.56 Å", "Pt–Pt from 3.58 to 2.57 Å"]}, "path": {"about": "From above to below, in r²SCAN+rVV10, without the finer mesh. Energies count from the landing from above, and the images' include the smearing's entropy.", "steps": [{"minimum_eV": 0.0, "height_A": 1.27, "nearest_neighbours_A": {"Pt": [2.46, 2.46, 2.46]}}, {"hop": "climbed", "top_eV": 0.81, "images_height_A": [1.27, 1.34, 1.38, 1.34, 1.28], "images_eV": [0.0, 0.47, 0.81, 0.53, 0.44], "images_cell_moment_muB": [3.0, 3.0, 3.0, 5.0, 5.0]}, {"minimum_eV": 0.44, "height_A": 1.28, "nearest_neighbours_A": {"Se": [2.48, 2.65, 2.71], "Pt": [2.49, 2.66, 2.9]}}, {"hop": "a copy of another by symmetry", "top_eV": 0.85, "images_height_A": [1.28, 0.92, 0.23, -0.15, 0.09, 0.34, 0.2, -0.14, -0.46], "images_eV": [0.44, 0.75, 0.85, 0.73, 0.78, 0.1, 0.13, 0.69, 0.61], "images_cell_moment_muB": [5.0, 5.0, 3.0, 3.0, 3.0, 3.0, 3.0, 3.0, 3.0], "its_dips_relaxed": [{"minimum_eV": -0.15, "height_A": 0.18, "nearest_neighbours_A": {"Pt": [2.42], "Se": [2.46, 2.48, 2.5, 2.52]}}]}, {"minimum_eV": 0.61, "height_A": -0.46, "nearest_neighbours_A": {"Pt": [2.36], "Se": [2.38, 2.41, 2.41]}}, {"hop": "climbed", "top_eV": 0.71, "images_height_A": [-0.46, -0.23, -0.06, 0.24, 0.18], "images_eV": [0.61, 0.63, 0.71, 0.27, -0.15], "images_cell_moment_muB": [3.0, 3.0, 3.0, 3.0, 3.0]}, {"minimum_eV": -0.15, "height_A": 0.18, "nearest_neighbours_A": {"Pt": [2.41], "Se": [2.46, 2.48, 2.49, 2.52]}}, {"hop": "climbed", "top_eV": 0.66, "images_height_A": [0.18, 0.32, 0.32, 0.24, 0.46], "images_eV": [-0.15, -0.03, 0.49, 0.66, 0.61], "images_cell_moment_muB": [3.0, 3.0, 3.0, 3.0, 3.0]}, {"minimum_eV": 0.61, "height_A": 0.46, "nearest_neighbours_A": {"Pt": [2.36], "Se": [2.38, 2.41, 2.41]}}, {"hop": "climbed", "top_eV": 0.85, "images_height_A": [0.46, 0.14, -0.2, -0.34, -0.09, 0.15, -0.23, -0.92, -1.28], "images_eV": [0.61, 0.69, 0.13, 0.1, 0.78, 0.73, 0.85, 0.75, 0.44], "images_cell_moment_muB": [3.0, 3.0, 3.0, 3.0, 3.0, 3.0, 3.0, 5.0, 5.0], "its_dips_relaxed": [{"minimum_eV": -0.15, "height_A": -0.18, "nearest_neighbours_A": {"Pt": [2.42], "Se": [2.46, 2.48, 2.5, 2.52]}}]}, {"minimum_eV": 0.44, "height_A": -1.28, "nearest_neighbours_A": {"Se": [2.48, 2.65, 2.71], "Pt": [2.49, 2.66, 2.9]}}, {"hop": "a copy of another by symmetry", "top_eV": 0.81, "images_height_A": [-1.28, -1.34, -1.38, -1.34, -1.27], "images_eV": [0.44, 0.53, 0.81, 0.47, 0.0], "images_cell_moment_muB": [5.0, 5.0, 3.0, 3.0, 3.0]}, {"minimum_eV": 0.0, "height_A": -1.27, "nearest_neighbours_A": {"Pt": [2.46, 2.46, 2.46]}}], "crosses_this_far_from_the_axis_A": 2.8, "higher_paths_tops_eV": [0.9, 0.92]}, "structures": {"about": "Cartesian positions in Å, from r²SCAN+rVV10, of the guest and of 24 of the sheet's atoms about its way.", "cell": [[14.737, 0.0, 0.0], [-7.368, 12.763, 0.0], [0.0, 0.0, 17.0]], "empty": ["Pt -0.85 1.48 0.00", "Se -0.89 3.64 1.27", "Se -2.71 2.59 -1.27", "Pt 2.74 -4.75 0.00", "Pt 0.85 -1.48 0.00", "Se 2.71 -2.59 1.27", "Se 0.89 -3.64 -1.27", "Pt 2.72 1.57 -0.09", "Se 4.52 0.53 1.29", "Se 2.66 -0.51 -1.37", "Pt 0.90 4.73 -0.05", "Se 2.72 3.66 1.29", "Se 0.89 2.56 -1.37", "Pt 4.55 -1.58 -0.05", "Se 6.43 -2.67 1.27", "Se 4.58 -3.72 -1.37", "Se 6.44 -0.52 -1.33", "Se 4.64 2.68 -1.32", "Se -2.66 0.51 1.37", "Pt -0.90 -4.73 0.05", "Se 0.93 -5.83 1.37", "Pt -2.72 -1.57 0.09", "Se -0.89 -2.56 1.37", "Se -2.72 -3.66 -1.29"], "landing_from_above": ["Mn 0.96 0.56 1.27", "Pt -0.93 1.54 0.05", "Se -0.91 3.71 1.30", "Se -2.83 2.66 -1.36", "Pt 2.75 -4.77 0.00", "Pt 0.87 -1.58 0.05", "Se 2.75 -2.64 1.30", "Se 0.89 -3.78 -1.36", "Pt 2.76 1.60 -0.05", "Se 4.57 0.53 1.30", "Se 2.66 -0.53 -1.32", "Pt 0.91 4.75 -0.04", "Se 2.74 3.69 1.30", "Se 0.87 2.57 -1.32", "Pt 4.57 -1.59 -0.04", "Se 6.44 -2.67 1.28", "Se 4.59 -3.72 -1.36", "Se 6.45 -0.53 -1.33", "Se 4.73 2.73 -1.39", "Se -2.72 0.53 1.38", "Pt -0.91 -4.77 0.04", "Se 0.93 -5.84 1.35", "Pt -2.72 -1.57 0.09", "Se -0.90 -2.62 1.38", "Se -2.72 -3.66 -1.29"], "top_of_the_path": ["Mn 2.32 -1.36 0.15", "Pt -0.88 1.49 -0.09", "Se -0.90 3.65 1.25", "Se -2.76 2.61 -1.31", "Pt 2.83 -4.75 0.16", "Pt -0.04 -1.08 -0.56", "Se 3.19 -2.85 1.81", "Se 0.98 -3.56 -1.22", "Pt 2.61 1.56 -0.29", "Se 4.45 0.55 1.24", "Se 1.86 -0.22 -1.90", "Pt 0.93 4.72 -0.06", "Se 2.76 3.56 1.20", "Se 0.79 2.67 -1.47", "Pt 4.82 -1.68 0.25", "Se 6.74 -2.83 1.50", "Se 4.69 -3.72 -1.17", "Se 6.42 -0.59 -1.26", "Se 4.66 2.66 -1.39", "Se -2.66 0.53 1.33", "Pt -0.86 -4.72 0.05", "Se 0.94 -5.82 1.41", "Pt -2.76 -1.60 0.08", "Se -0.86 -2.52 1.27", "Se -2.70 -3.68 -1.30"]}, "run_times": ["relaxation with r²SCAN+rVV10 in our DFT code (3 atoms): 9 s on 8 vCPUs (AMD EPYC).", "starting structures, relaxed by the learned potential PET-MAD-S 1.6 (46 atoms): 24 s on 4 vCPUs (AMD EPYC).", "r²SCAN+rVV10 relaxations in our DFT code, with searches for lower electronic states, 30 runs (46 to 47 atoms): 107 to 729 s each on 16 vCPUs (AMD EPYC, AMD EPYC 9755, Intel Xeon).", "a search for resting places and paths, by the learned potential PET-MAD-S 1.6 (47 atoms): 592 s on 8 vCPUs (Intel Xeon).", "r²SCAN+rVV10 climbing elastic band in our DFT code, with a search for lower electronic states at its top, 7 runs (47 atoms): 639 to 1,590 s each on 16 vCPUs (AMD EPYC).", "single points in our DFT code, with searches for lower electronic states, by r²SCAN+rVV10, rev-vdW-DF2, RPBE, 4 runs (1 to 47 atoms): 75 to 1,430 s each on 16 vCPUs (AMD EPYC, Intel Xeon).", "HSE06+rVV10 single point in our DFT code, started from r²SCAN+rVV10's, with searches for lower electronic states, 2 runs (47 atoms): 29 to 41 s each on one H100.", "single points in our DFT code, with searches for lower electronic states, by r²SCAN+rVV10 (46 atoms): 338 s on 16 vCPUs (AMD EPYC).", "HSE06+rVV10 single point in our DFT code, started from r²SCAN+rVV10's, with searches for lower electronic states, 2 runs (1 to 46 atoms): 17 to 36 s each on one H200.", "r²SCAN+rVV10 relaxation of the solid metal in our DFT code (2 atoms): 33 s on 8 vCPUs (AMD EPYC)."]}